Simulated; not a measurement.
{"formula": "ScRh3", "space_group": "I4/mmm", "property": "band gap", "method": {"name": "HSE06, without phonons or spin–orbit coupling", "program": "dft", "known_error": "In our tests HSE06 closed several narrow gaps, of up to 0.3 eV, and an optical one of 0.75 eV. A zero can also be false where the real crystal has a lower symmetry."}, "values": {"band_gap_eV": 0.0}, "structure": {"cell": {"a": 3.895, "c": 15.644}, "sites": [["Sc", "4e", 0, 0, 0.1202], ["Rh", "4c", 0, 0.5, 0], ["Rh", "4d", 0, 0.5, 0.25], ["Rh", "4e", 0, 0, 0.3729]], "relaxed_in": "r²SCAN", "starting_structure": "a calculated one from the Alexandria database"}, "ground_state": {"method": "r²SCAN", "program": "dft", "energy_above_hull_meV_per_atom": 31, "band_gap_eV": 0.0, "magnetic_order": "none"}, "notes_on_the_results": {"notes": ["The remaining notes are on the crystal's structure and ground state.", "The crystal lies 31 meV per atom above another structure of this formula, a measured one (COD 2310176) in space group Pm-3m."]}, "run_times": {"this_property": ["HSE06 single point with band energies (8 atoms, 147 k-points, bands at 10 k-points): 21 s on 16 vCPUs (AMD EPYC)."]}}